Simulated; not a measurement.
{"title": "Infrared bands before and after a step. Surface group's replacement, on hydroxylated monoclinic HfO₂(-111), with 2.3 terminal OH and 2.3 bridging OH per nm²: MeSO₃H replaces a surface OH with O₃SMe, releasing H₂O", "sort": "surface group's replacement", "process": "Steps of this sort occur in a surface's treatment before or during atomic layer deposition. These molecules and this surface are one of many combinations that were calculated for comparison, and need not be a working process.", "equation": "OH* + MeSO₃H → O₃SMe* + H₂O", "notation": "A star marks what is bound to the surface.", "surface": "hydroxylated monoclinic HfO₂(-111), with 2.3 terminal OH and 2.3 bridging OH per nm²", "molecules": ["MeSO₃H, methanesulfonic acid", "H₂O, water"], "series": [{"series": "on several surfaces: MeSO₃H replaces a surface OH with O₃SMe, releasing H₂O", "what_changes": "the surface", "here": "hydroxylated monoclinic HfO₂(-111), with 2.3 terminal OH and 2.3 bridging OH per nm²"}, {"series": "on hydroxylated monoclinic HfO₂(-111), with 2.3 terminal OH and 2.3 bridging OH per nm²: HY replaces a surface OH with Y, releasing H₂O", "what_changes": "the molecule HY", "here": "MeSO₃H"}], "method": {"structures": "The slab was cut from the bulk crystal, with 3 trilayers, of which the lowest is held. Water was split on it, at places that were sought with the learned potential PET-MAD and ranked in r²SCAN+rVV10. Its back has the same ending, which is held too. The cell has r²SCAN+rVV10's own lattice constants. A terminal OH can lean over to bridge two Hf at almost no change of energy, so an adsorbate can move it. On the like face of ZrO₂ every OH is bridging. A learned potential (or in a few steps a rule) proposed the step's product, and r²SCAN+rVV10 in our DFT code relaxed it and the surface before the step. Lower forms may exist. The periodic cell is 11.87 by 12.09 Å at 114°, with about 10 Å of vacuum along z. For this record each method relaxed all but the 45 held atoms again, in that same cell, by our quasi-Newton optimiser on VASP's forces, to 0.015 eV/Å unless a doubt says otherwise.", "dft": "Plane-wave PAW DFT in VASP 6.6.1, with a cutoff of 520 eV, the Γ point alone, Gaussian smearing of 0.01 eV, a dipole correction, and no spin unless a note says so. A value is r²SCAN+rVV10's unless it names another method.", "vibrations": "Each method's force constants are from central differences of its forces, at ±0.03 Å, or ±0.015 Å for an H on C, N, O, F or another H. Only the atoms whose positions are listed move: the added and the reacting groups, some other groups whose bond to H the step stretches, shortens or turns, and some of the atoms that hold them. The others are held in place, and atoms that a translation of the slab relates share their constants.", "bands": "A band gathers nearby modes with one assignment, and gives their summed intensity and their mean wavenumber, weighted by the intensities of r²SCAN+rVV10's modes. Another method's modes, and those with every moving H replaced by D, are matched by overlap, and left out where that is poor. Modes under 300 cm⁻¹ aren't given, nor the slab's own, nor most that are dark because like groups move out of phase. A band's coupling is the kinetic energy that the held neighbours would have as free masses, as a share of its own. It's stated from 4%, where the band is less sure, and the band is left out from 8%, or from 30% for a ligand's own motion. Some that are given still lie among the slab's own phonons, and would mix with them.", "assignments": "Our code makes the assignments, by each bond's share of the potential energy and the bends' kinetic energies. Shares are rough for bends, and for bonds in a ring or a bridge, so a name with a share under half is unsure too. “On” lists a group's bonded neighbours, and a dash says nothing of a bond's order. Symmetric and antisymmetric compare a bridge's bonds to like atoms, and otherwise the like bonds of the atom that is named first. A skeletal bend changes the directions of the named atom's bonds to heavy atoms. Its share is scaled down above 1100 cm⁻¹, where such motion is mostly recoil. A group is called hydrogen-bonded if its H points towards a C, N, O or F within 2.2 Å, and weakly so within 2.6 Å. Those limits are 2.3 and 2.9 Å for a heavier chalcogen or halogen, and 1.8 and 2.05 Å for a hydride. A force constant is the Cartesian one between the bond's two atoms, along the bond, and not a valence one.", "intensities": "An intensity is the usual double-harmonic one, per mole of cells, for only the named directions of the field. The normal one is from the slope of the whole cell's dipole, so it includes the slab's screening, and is that for a field in the vacuum. That slope is found from the forces in fields of ±0.1 V/Å in PBEsol, and otherwise from the displacements. The in-plane one sums both directions, from PBEsol's Born charges by perturbation theory, with no dipole correction. These are rough on so few k-points, and what their sum misses zero by is taken off the slab's own heavy atoms. ", "anharmonicity": "“With anharmonicity” is an estimate for stretches of H, which takes each bond as a Morse oscillator whose exponent is from DFT's forces at ±0.06 Å, with one exponent for all of a carbon's H. It's rough for hydrogen-bonded groups."}, "known_errors": ["Against 27 measured bands of groups on oxides and nitrides, mostly as powders or films, r²SCAN+rVV10's wavenumbers (with anharmonicity for stretches of H, and otherwise harmonic) are a median 1.5% off, or 27 cm⁻¹, with 11 too high. 25 are within 6%, and the worst is 9% off. Of 24 differences of 20 cm⁻¹ or more between like bands, 19 have the right sign, and their median error is 60%. 2 more measured bands couldn't be matched with a calculated one. 1 hadn't finished, and couldn't turn the verdict. That missed our marks, which were a median of 2.5%, nine in ten within 6%, four signs in five, and differences to 50%.", "Intensities weren't checked on surfaces. In 21 measured bands of 8 small gases, r²SCAN+rVV10's are a median 18% off, and lie between 0.7 and 1.6 times the measured ones, which are themselves unsure by 10 to 20%.", "The former's intensities of over 10 km/mol changed by a median of under 1% (at most 87%).", "The former's intensities of over 10 km/mol changed by a median 3% (at most 25%).", "Wavenumbers are unscaled, and are for this one structure at rest, with its periodic images moving in phase. Overtones, Fermi resonances, line widths, temperature, other conformers and sites, and coupling to groups that are held are all left out."], "before_the_step": {"moving_atoms": "HfH₂O₂", "modes_given": "7 of 15", "bands": [{"assignment": "O–H stretch of OH on Hf", "at": "O121", "modes": 1, "harmonic_per_cm": {"r²SCAN+rVV10": 3809, "rev-vdW-DF2": 3684, "PBEsol": 3704}, "with_anharmonicity_per_cm": 3623, "harmonic_with_D_per_cm": 2772, "bond_Å": {"r²SCAN+rVV10": 0.961, "rev-vdW-DF2": 0.972, "PBEsol": 0.972}, "force_constant_eV_per_Å2": 49.7}, {"assignment": "O–H stretch of hydrogen-bonded OH on two Hf", "at": "O115", "modes": 1, "harmonic_per_cm": {"r²SCAN+rVV10": 3112, "rev-vdW-DF2": 2949, "PBEsol": 2687}, "with_anharmonicity_per_cm": 2813, "harmonic_with_D_per_cm": 2270, "bond_Å": {"r²SCAN+rVV10": 0.997, "rev-vdW-DF2": 1.012, "PBEsol": 1.03}, "force_constant_eV_per_Å2": 34.0, "hydrogen_bond": "1.73 Å from H to O"}, {"assignment": "bend of OH on two Hf", "at": "O115", "modes": 1, "harmonic_per_cm": {"r²SCAN+rVV10": 1088, "rev-vdW-DF2": 1080, "PBEsol": 1147}, "harmonic_with_D_per_cm": 789, "normal_intensity_km_per_mol": {"r²SCAN+rVV10": 0.4, "rev-vdW-DF2": 0.2, "PBEsol": 0.0}}, {"assignment": "bend of OH on two Hf", "at": "O115", "modes": 1, "harmonic_per_cm": {"r²SCAN+rVV10": 943, "rev-vdW-DF2": 947, "PBEsol": 1022}, "harmonic_with_D_per_cm": 686}, {"assignment": "bend of OH on Hf", "at": "O121", "modes": 1, "harmonic_per_cm": {"r²SCAN+rVV10": 689, "rev-vdW-DF2": 679, "PBEsol": 685}, "normal_intensity_km_per_mol": {"r²SCAN+rVV10": 26, "rev-vdW-DF2": 23, "PBEsol": 18}, "in_plane_intensity_km_per_mol": {"PBEsol": 86}}, {"assignment": "Hf–O stretch of OH on Hf", "at": "O121", "share_percent": 75, "mixed_with": "torsion of OH on Hf (19%)", "modes": 1, "harmonic_per_cm": {"r²SCAN+rVV10": 536, "PBEsol": 508}, "normal_intensity_km_per_mol": {"r²SCAN+rVV10": 2.7, "PBEsol": 29}, "bond_Å": {"r²SCAN+rVV10": 2.037, "rev-vdW-DF2": 2.05, "PBEsol": 2.049}, "force_constant_eV_per_Å2": 12.6}, {"assignment": "torsion of OH on Hf", "at": "O121", "share_percent": 62, "mixed_with": "Hf–O stretch of OH on Hf (24%)", "modes": 1, "harmonic_per_cm": {"r²SCAN+rVV10": 533, "PBEsol": 537}, "normal_intensity_km_per_mol": {"r²SCAN+rVV10": 61, "PBEsol": 39}, "in_plane_intensity_km_per_mol": {"PBEsol": 45}}], "strongest_left_out_for_their_coupling": ["antisymmetric Hf–O stretch of OH on two Hf", "symmetric Hf–O stretch of OH on two Hf"], "agreement": "rev-vdW-DF2's wavenumbers lie a mean 2.1% below r²SCAN+rVV10's, and it agrees on the order of 1 of 1 pair of bands 20 to 200 cm⁻¹ apart. PBEsol's wavenumbers lie a mean 1.1% below r²SCAN+rVV10's, and it agrees on the order of 3 of 3 pairs of bands 20 to 200 cm⁻¹ apart.", "positions_Å": "Hf97 -3.62 9.28 13.55; O115 -5.19 6.40 14.84; H118 -4.68 7.15 15.24; O121 -3.91 8.69 15.47; H124 -3.13 8.65 16.02"}, "after_the_step": {"moving_atoms": "Hf₂CH₄SO₄", "modes_given": "21 of 36", "bands": [{"assignment": "O–H stretch of hydrogen-bonded OH on two Hf", "at": "O115", "modes": 1, "harmonic_per_cm": {"r²SCAN+rVV10": 3719, "rev-vdW-DF2": 3574, "PBEsol": 3517}, "with_anharmonicity_per_cm": 3521, "harmonic_with_D_per_cm": 2707, "bond_Å": {"r²SCAN+rVV10": 0.966, "rev-vdW-DF2": 0.978, "PBEsol": 0.982}, "force_constant_eV_per_Å2": 47.1, "hydrogen_bond": "2.02 Å from H to O"}, {"assignment": "antisymmetric C–H stretch of CH₃ on S", "at": "C127", "modes": 2, "harmonic_per_cm": {"r²SCAN+rVV10": 3163, "rev-vdW-DF2": 3074, "PBEsol": 3092}, "with_anharmonicity_per_cm": 3038, "harmonic_with_D_per_cm": 2347, "normal_intensity_km_per_mol": {"r²SCAN+rVV10": 0.0, "rev-vdW-DF2": 0.0, "PBEsol": 0.3}, "in_plane_intensity_km_per_mol": {"PBEsol": 1.4}, "bond_Å": {"r²SCAN+rVV10": 1.089, "rev-vdW-DF2": 1.098, "PBEsol": 1.1}, "force_constant_eV_per_Å2": 31.4}, {"assignment": "symmetric C–H stretch of CH₃ on S", "at": "C127", "modes": 1, "harmonic_per_cm": {"r²SCAN+rVV10": 3052, "rev-vdW-DF2": 2970, "PBEsol": 2981}, "with_anharmonicity_per_cm": 2927, "harmonic_with_D_per_cm": 2185, "normal_intensity_km_per_mol": {"r²SCAN+rVV10": 0.0, "rev-vdW-DF2": 0.1, "PBEsol": 0.1}, "in_plane_intensity_km_per_mol": {"PBEsol": 0.6}, "bond_Å": {"r²SCAN+rVV10": 1.089, "rev-vdW-DF2": 1.098, "PBEsol": 1.1}, "force_constant_eV_per_Å2": 31.4}, {"assignment": "antisymmetric deformation of CH₃ on S", "at": "C127", "modes": 2, "harmonic_per_cm": {"r²SCAN+rVV10": 1445, "rev-vdW-DF2": 1402, "PBEsol": 1378}, "range_per_cm": [1442, 1448], "harmonic_with_D_per_cm": 1040, "normal_intensity_km_per_mol": {"r²SCAN+rVV10": 1.2, "rev-vdW-DF2": 1.7, "PBEsol": 1.5}, "in_plane_intensity_km_per_mol": {"PBEsol": 5.3}}, {"assignment": "umbrella of CH₃ on S", "at": "C127", "modes": 1, "harmonic_per_cm": {"r²SCAN+rVV10": 1340, "rev-vdW-DF2": 1301, "PBEsol": 1276}, "normal_intensity_km_per_mol": {"r²SCAN+rVV10": 14, "rev-vdW-DF2": 10, "PBEsol": 16}, "in_plane_intensity_km_per_mol": {"PBEsol": 13}}, {"assignment": "S–O stretch of O on S", "at": "O129", "share_percent": 78, "modes": 1, "harmonic_per_cm": {"r²SCAN+rVV10": 1252, "rev-vdW-DF2": 1203, "PBEsol": 1220}, "harmonic_with_D_per_cm": 1249, "bond_Å": {"r²SCAN+rVV10": 1.444, "rev-vdW-DF2": 1.459, "PBEsol": 1.457}, "force_constant_eV_per_Å2": 52.6}, {"assignment": "antisymmetric S–O stretch of O on Hf and S", "at": "O130 O131", "share_percent": 79, "modes": 1, "harmonic_per_cm": {"r²SCAN+rVV10": 1112, "rev-vdW-DF2": 1062, "PBEsol": 1088}, "harmonic_with_D_per_cm": 1113, "bond_Å": {"r²SCAN+rVV10": 1.478, "rev-vdW-DF2": 1.495, "PBEsol": 1.488}, "force_constant_eV_per_Å2": 39.4}, {"assignment": "symmetric S–O stretch of O on Hf and S", "at": "O131", "share_percent": 54, "mixed_with": "skeletal bend at S on C and three O (18%)", "modes": 1, "harmonic_per_cm": {"r²SCAN+rVV10": 1032, "rev-vdW-DF2": 987, "PBEsol": 1007}, "harmonic_with_D_per_cm": 1001, "bond_Å": {"r²SCAN+rVV10": 1.49, "rev-vdW-DF2": 1.507, "PBEsol": 1.5}, "force_constant_eV_per_Å2": 35.5}, {"assignment": "rock of CH₃ on S", "at": "C127", "modes": 2, "harmonic_per_cm": {"r²SCAN+rVV10": 980, "rev-vdW-DF2": 947, "PBEsol": 933}, "range_per_cm": [980, 985], "harmonic_with_D_per_cm": 792, "normal_intensity_km_per_mol": {"r²SCAN+rVV10": 9.1, "rev-vdW-DF2": 16, "PBEsol": 2.4}, "in_plane_intensity_km_per_mol": {"PBEsol": 3.2}}, {"assignment": "S–C stretch of CH₃ on S", "at": "C127", "share_percent": 60, "mixed_with": "skeletal bend at S on C and three O (22%)", "modes": 1, "harmonic_per_cm": {"r²SCAN+rVV10": 780}, "harmonic_with_D_per_cm": 737, "bond_Å": {"r²SCAN+rVV10": 1.757, "rev-vdW-DF2": 1.773, "PBEsol": 1.761}, "force_constant_eV_per_Å2": 16.6}, {"assignment": "bend of OH on two Hf", "at": "O115", "share_percent": 78, "modes": 1, "harmonic_per_cm": {"r²SCAN+rVV10": 760}, "harmonic_with_D_per_cm": 583}, {"assignment": "skeletal bend at S on C and three O", "at": "S128", "share_percent": 47, "mixed_with": "bend of OH on two Hf (19%)", "modes": 4, "harmonic_per_cm": {"r²SCAN+rVV10": 532, "rev-vdW-DF2": 511, "PBEsol": 522}, "range_per_cm": [505, 570], "by_field_per_cm": {"normal": 568, "in_plane": 517}, "harmonic_with_D_per_cm": 511}, {"assignment": "symmetric Hf–O stretch of OH on two Hf", "at": "O115", "share_percent": 60, "mixed_with": "bend of OH on two Hf (39%)", "coupling_percent": 7, "modes": 1, "harmonic_per_cm": {"r²SCAN+rVV10": 443, "rev-vdW-DF2": 437, "PBEsol": 451}, "bond_Å": {"r²SCAN+rVV10": 2.136, "rev-vdW-DF2": 2.146, "PBEsol": 2.134}, "force_constant_eV_per_Å2": 6.0}, {"assignment": "skeletal bend at S on C and three O", "at": "S128", "share_percent": 63, "modes": 2, "harmonic_per_cm": {"r²SCAN+rVV10": 388, "rev-vdW-DF2": 369, "PBEsol": 370}, "range_per_cm": [374, 407], "harmonic_with_D_per_cm": 370}], "strongest_left_out_for_their_coupling": ["antisymmetric Hf–O stretch of OH on two Hf"], "agreement": "rev-vdW-DF2's wavenumbers lie a mean 3.5% below r²SCAN+rVV10's, and it agrees on the order of 11 of 11 pairs of bands 20 to 200 cm⁻¹ apart. PBEsol's wavenumbers lie a mean 3.0% below r²SCAN+rVV10's, and it agrees on the order of 11 of 11 pairs of bands 20 to 200 cm⁻¹ apart.", "positions_Å": "Hf97 -3.61 9.34 13.44; Hf101 -6.73 10.59 13.67; O115 -5.22 6.27 14.83; H118 -4.89 6.75 15.61; C127 -4.64 10.34 17.92; S128 -5.13 9.57 16.41; O129 -5.67 8.27 16.69; O130 -6.10 10.51 15.81; O131 -3.86 9.50 15.62; H132 -3.89 9.71 18.38; H133 -5.53 10.42 18.55; H134 -4.24 11.32 17.68"}, "difference_spectrum": {"about": "r²SCAN+rVV10's harmonic spectrum of the moving groups alone, after the step less before, for a field along the normal, with Gaussian lines 20 cm⁻¹ wide at half height. These are its largest peaks above 1150 cm⁻¹ that come from the bands given, each as the km/mol of one line of the same height. A band that only shifts makes a loss beside a gain, though one of the two can be too low or too weak to be listed. Gases aren't included. Nor are any groups that were held, whose intensities can change by as much or more, as an adsorbate screens or turns them.", "peaks": [{"per_cm": 3809, "mostly": "O–H stretch of OH on Hf"}, {"per_cm": 3719, "mostly": "O–H stretch of hydrogen-bonded OH on two Hf"}, {"per_cm": 3112, "mostly": "O–H stretch of hydrogen-bonded OH on two Hf"}, {"per_cm": 1443, "gain": 1.2, "mostly": "antisymmetric deformation of CH₃ on S"}, {"per_cm": 1340, "gain": 14, "mostly": "umbrella of CH₃ on S"}, {"per_cm": 1252, "mostly": "S–O stretch of O on S"}], "held_groups": "By PBEsol's forces in fields of ±0.1 V/Å, and with each bond as a local mode, the held bonds' stretches' summed normal intensity goes from 104 to 79 km/mol for 4 O–H."}, "run_times": ["r²SCAN+rVV10 relaxation in VASP, after a rough warm-up in PBEsol, 3 runs (126 to 132 atoms): 1,582 to 7,788 s each on 32 vCPUs (AMD EPYC).", "r²SCAN+rVV10 force constants and dipole derivatives by finite differences in VASP, after a rough warm-up in PBEsol, 6 runs (126 to 132 atoms): 2,811 to 10,178 s each on 32 vCPUs (AMD EPYC).", "rev-vdW-DF2 relaxation in VASP, after a rough warm-up in PBEsol, 3 runs (126 to 132 atoms): 1,130 to 11,230 s each on 16 vCPUs (AMD EPYC).", "rev-vdW-DF2 force constants and dipole derivatives by finite differences in VASP, after a rough warm-up in PBEsol, 5 runs (126 to 132 atoms): 2,540 to 15,007 s each on 16 vCPUs (AMD EPYC).", "PBEsol relaxation in VASP, after a rough warm-up in PBEsol, 3 runs (126 to 132 atoms): 1,282 to 9,622 s each on 16 vCPUs (AMD EPYC).", "PBEsol force constants and dipole derivatives by finite differences in VASP, after a rough warm-up in PBEsol, 5 runs (126 to 132 atoms): 1,707 to 8,999 s each on 16 vCPUs (AMD EPYC).", "PBEsol Born charges by perturbation theory in VASP, after a rough warm-up in PBEsol, 2 runs (126 to 132 atoms): 9,593 to 10,811 s each on 16 vCPUs (AMD EPYC).", "PBEsol forces in two fields along the normal in VASP, after a rough warm-up in PBEsol, 2 runs (126 to 132 atoms): 695 to 714 s each on 16 vCPUs (AMD EPYC)."]}